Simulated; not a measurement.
{"formula": "Cs2Ce2NpS6", "space_group": "C2/m", "property": "effective masses", "method": {"name": "r²SCAN+rVV10 without spin–orbit coupling or phonons, as the bare bands' conductivity masses, averaged over each edge's carriers at 300 K", "program": "The DFT code and BoltzTraP2 26.3.1"}, "notes": ["A carrier's mass is the harmonic mean over directions.", "The distance to the next band is the least at one k-point, among the states within 0.1 eV of the edge.", "A density-of-states mass is that of one band with both spins which would hold as many carriers.", "The moments are held in their order, which a real crystal may have lost at 300 K. Another order, even of nearly the same energy, can halve or double a heavy mass.", "Values are capped at 50 mₑ. A heavier mass is only rough, and the interpolation's noise can make it far too light.", "In reality an actinide's 5f bands are much changed by spin–orbit coupling and by correlation, which are left out, so the figures for any edge that is made of them are only a rough guide.", "Coordinates of k are in the reciprocal axes of the conventional cell.", "The remaining notes are on the crystal's structure and ground state.", "r²SCAN leaves the 4f electron of trivalent Ce at the Fermi level, which can make an insulator a metal. A partly filled 4f shell has several states in r²SCAN, and a calculation can end in one that is up to 0.1 eV per atom above the lowest.", "A partly filled 5f shell has several states in r²SCAN, and a calculation can end in one that is up to 0.1 eV per atom above the lowest, with another gap and another ranking of the magnetic orders.", "The ground state's moments on neptunium are the spins alone, without the orbital moments that spin–orbit coupling brings. The real moments on neptunium, and their order, may be quite different, or they may vanish.", "r²SCAN puts the filled 5f levels of neptunium too high and the empty ones too low, so the real gap may be much wider than r²SCAN's.", "r²SCAN+rVV10 can choose the wrong magnetic order, or give one to a crystal that really has none."], "caution": "Some of these results are doubtful; see the notes after them.", "values": {"electron_mass_mₑ": 21, "electron_masses_by_direction_mₑ": {"along b": 10, "at 4° from a": 26, "at 4° from the normal to the ab plane": "over 50"}, "electron_density_of_states_mass_mₑ": 14, "effective_density_of_conduction_states_at_300_K_per_cm3": 1.3e+21, "conduction_bottom_at": "zone-boundary point k = (0.5, 0.5, −0.5)", "distance_to_the_next_conduction_band_of_its_spin_eV": 0.0, "distance_to_the_conduction_bottom_of_the_other_spin_eV": 0.7, "hole_mass_mₑ": 30, "hole_masses_by_direction_mₑ": {"along b": 20, "along a": 20, "normal to the ab plane": "over 50"}, "hole_density_of_states_mass_mₑ": 10, "effective_density_of_valence_states_at_300_K_per_cm3": 8.1e+20, "valence_top_at": "Γ", "distance_to_the_next_valence_band_of_its_spin_eV": 0.0, "distance_to_the_valence_top_of_the_other_spin_eV": 1.97}, "structure": {"cell": {"a": 7.218, "b": 12.432, "c": 8.489, "beta": 106.76}, "sites": [["Cs", "4g", 0, 0.1704, 0], ["Ce", "4h", 0, 0.3341, 0.5], ["Np", "2c", 0, 0, 0.5], ["S", "4i", 0.2557, 0, 0.3197], ["S", "8j", 0.2203, 0.1607, 0.6798]], "relaxed_in": "r²SCAN+rVV10", "starting_structure": "a calculated one from the Alexandria database"}, "ground_state": {"method": "r²SCAN+rVV10", "program": "dft", "energy_above_hull_meV_per_atom": 10, "magnetic_order": "ferromagnetic", "kind_of_order_is_decided_in_this_method": false}, "notes_on_the_results": {"notes": ["Electrons, whose edge lies at the zone-boundary point k = (0.5, 0.5, −0.5): 10.5 mₑ along b, 26.4 at 4° from a and 140 at 4° from the normal to the ab plane, with a harmonic mean of 21.4. Their density-of-states mass, that of one band with both spins which would hold as many carriers as all their valleys do, is 13.9 mₑ. At the edge's own wavevector, the next band of its spin lies 0.10 eV higher. Among the states within 0.1 eV of the edge, that vertical distance falls to zero. The other spin's edge lies about 0.70 eV higher.", "Holes, whose edge lies at Γ: 19.6 mₑ along b, 20.0 along a and 3400 normal to the ab plane, with a harmonic mean of 29.6. Their density-of-states mass, that of one band with both spins which would hold as many carriers as all their valleys do, is 10.1 mₑ. At the edge's own wavevector, the next band of its spin lies 0.11 eV lower. Among the states within 0.1 eV of the edge, that vertical distance falls to zero. The other spin's edge lies about 1.97 eV lower.", "The gap of these bands, 0.15 eV, is well under HSE06's, 2.37, so their edges may be other states than the real ones, or have other shapes.", "The conduction band may be cerium's 4f, which r²SCAN misplaces.", "The remaining notes are on the crystal's structure and ground state.", "The magnetic order is undecided, since the lowest states are too close to rank with confidence."], "on_the_method": {"known_error": "We have no test on magnets or on bands as narrow as its electrons' and holes', whose masses depend strongly on the functional, and whose real carriers often hop as small polarons."}}, "run_times": {"this_property": ["r²SCAN+rVV10 single point with band energies, 4 runs (11 atoms, 144 k-points, spin-polarised): from 2.0 min (bands at 211 k-points) to 4.0 min (bands at 55 k-points) on 16 vCPUs (Intel Xeon), summing to 11 min.", "BoltzTraP2, band interpolation and Boltzmann transport (11 atoms, 6 bands, 226 irreducible k-points): 5 s on 4 vCPUs (Intel Xeon).", "Together these used 2.9 vCPU-hours."]}}